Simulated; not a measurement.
{"material": "amorphous SiO₂/largely crystalline HfO₂ with an oxide layer of 75% V and 25% Mg", "family": "dipole layers between amorphous silica and largely crystalline hafnia", "design": {"dopant": "Mg", "codopant": "V", "share": 75}, "added_cations_1e14_per_cm2": {"Mg": 1.81, "V": 5.44}, "method": "Learned potentials made this structure. NEP89 quenched the two films, and PET-MAD relaxed them, and then, with every mass set to 25 u, melted the middle of the stack at 5000 K, held it at 3200 K for 4.5 ps, cooled it to 1400 K in 9 ps and then to 100 K, and relaxed it. r²SCAN at 500 eV (PAW, Γ point, dipole correction) then relaxed it for up to 12 steps, towards 0.12 eV/Å. Atoms tagged 0 stayed where the potentials put them, and those tagged 2 moved as one body. The undoped stacks' and crystalline oxides' values were calculated beforehand in the DFT code, with the same PAW files. A threshold shift is the vacuum step of a blank, which is the same stack with a layer of HfO₂, less this stack's.", "check_against_measurements": "This method missed its check: for six elements, differences between mean shifts were 0.32 V off, where 0.25 was allowed and predicting no change gives 0.44. That supports a large change's direction, and not its size. The other quantities are unchecked. No measured shift was compared for V.", "limits": "There is no silicon channel, gate metal or fixed charge, and the layer was put at the interface by hand. The potentials have no explicit long-range electrostatics. PET-MAD's energies favour large dipoles more than r²SCAN's do, so it probably exaggerates differences between layers. The slab's free faces can set its gap. The melt's height is fixed by an assumed volume for each oxide, which the added thickness mostly repeats.", "note": "This is one small glass. Its step scatters from glass to glass by 0.6 to 1.2 V, depending on the layer, so only the mean of many is a prediction. A state's shares are as the DFT code divides it among the atoms, and another division would give other shares.", "zero_of_the_shifts": "The blank only adds HfO₂ to HfO₂, which should shift nothing, yet its vacuum step lies 0.26 ± 0.05 V from that of the stack with no layer, for an unknown cause. So the zero of these shifts is unsure by about that much, and those from the blank were mostly more negative than the measured ones. This layer's mean shift is negative from the blank and positive from the stack with no layer, so the calculation doesn't show which way it moves a threshold.", "threshold_shift_of_all_cells_V": {"mean": -0.154, "standard_error": 0.07, "cells": 122, "mean_from_the_stack_with_no_layer": 0.121}, "r2SCAN": {"vacuum_step_hafnia_less_silica_eV": 0.464, "slab_gap_eV": 1.338, "highest_filled_state_shares": {"Si": 0.0, "O": 0.94, "Hf": 0.06, "Mg": 0.0, "V": 0.0}, "lowest_empty_state_shares": {"Si": 0.01, "O": 0.23, "Hf": 0.01, "Mg": 0.0, "V": 0.75}, "threshold_shift_V": -0.861, "largest_force_left_eV_per_angstrom": 0.115, "dopants": {"Mg": {"effective_coordination_number": 4.36, "oxygen_bond_angstrom": 2.065, "share_of_its_oxygens_on_Si": 0.3, "share_of_its_oxygens_on_Hf": 0.7}, "V": {"effective_coordination_number": 4.09, "oxygen_bond_angstrom": 1.727, "share_of_its_oxygens_on_Si": 0.29, "share_of_its_oxygens_on_Hf": 0.62}}, "Si_O_Si_bridges": 40, "oxygens_on_one_Si": 16, "O_O_bonds": 0}, "structure_from_the_learned_potentials": {"cell_angstrom": [10.5, 10.5, 31.0], "elements": "Si O O Si Si Si Si O O Si Si O Si O O O O O O Si O O Si O O O O Si O Si O Si O O O O O O Si O O O Si O Si O Si Si O Si O Si Si O O Si O O O O O O O Si O Si O O O O O O O O O O Hf O O O O O O Hf Hf O Hf Hf Hf Hf O Hf O O Hf Hf Hf O O O O O O Hf Hf O O O O O O O Hf O O Hf O O O O O Hf O Hf O O O O O O O Hf O Hf O Hf Hf O O O Hf O Hf Hf O O O O O O Mg O V Mg O O V O O V O V O O V O V O O", "tags": "1110011111001010100011011001101010001010101110000111001010011011011101011112112112111111121112112111212211211121221112212111221212211211211122111111111111111111111111111", "positions_angstrom": [[7.147, 2.354, 16.32], [2.452, 6.163, 11.344], [2.775, 8.806, 11.888], [3.596, 3.694, 6.83], [5.059, 10.08, 8.65], [8.409, 6.602, 15.645], [1.725, 7.535, 11.707], [6.358, 9.163, 17.184], [5.257, 0.044, 15.36], [7.857, 7.974, 12.972], [6.963, 6.134, 8.417], [6.933, 4.547, 8.708], [10.115, 9.356, 11.146], [4.485, 0.013, 5.44], [8.603, 7.063, 14.105], [4.47, 0.942, 7.954], [0.303, 10.301, 12.312], [0.477, 1.61, 8.097], [4.698, 9.013, 7.502], [1.615, 8.083, 7.289], [2.949, 3.032, 15.556], [10.256, 5.846, 9.536], [4.222, 6.594, 6.783], [1.699, 2.277, 12.292], [8.948, 3.776, 10.336], [10.227, 4.294, 7.439], [6.672, 10.283, 8.816], [4.234, 9.068, 11.305], [0.297, 9.272, 18.48], [5.058, 1.201, 6.437], [0.508, 3.87, 17.52], [3.952, 9.093, 6.038], [9.876, 10.358, 9.898], [4.401, 7.62, 5.502], [2.312, 8.982, 6.08], [0.42, 6.954, 7.216], [0.946, 7.52, 13.131], [8.428, 6.353, 7.715], [4.771, 3.867, 9.862], [5.656, 6.439, 7.525], [0.63, 8.182, 10.677], [4.059, 3.789, 8.378], [0.829, 1.204, 13.022], [3.713, 3.212, 10.874], [7.561, 3.371, 9.623], [4.502, 2.638, 5.986], [7.608, 0.792, 7.918], [0.862, 3.185, 7.914], [8.03, 2.126, 8.789], [5.933, 6.699, 10.913], [7.72, 1.154, 15.36], [10.477, 4.422, 10.263], [9.959, 5.845, 7.956], [2.048, 3.235, 6.814], [8.814, 8.631, 11.828], [10.395, 0.1, 8.351], [7.046, 6.973, 9.774], [1.39, 3.783, 9.341], [3.802, 5.15, 6.182], [4.286, 10.106, 10.067], [2.441, 7.657, 18.157], [8.996, 0.065, 7.488], [4.128, 0.936, 13.42], [5.874, 4.962, 16.359], [0.916, 9.347, 8.09], [9.463, 4.254, 17.19], [6.125, 2.937, 10.355], [4.741, 7.711, 10.642], [6.688, 1.162, 6.602], [0.403, 4.507, 11.766], [2.917, 7.122, 7.698], [9.389, 5.37, 16.004], [3.479, 9.936, 21.485], [1.066, 0.552, 21.176], [9.48, 2.205, 20.454], [6.861, 0.094, 25.56], [2.339, 4.246, 12.045], [0.301, 1.478, 16.337], [8.791, 5.87, 23.92], [6.399, 2.754, 20.64], [3.118, 9.039, 14.755], [10.055, 3.83, 23.179], [6.382, 3.597, 15.579], [2.865, 0.803, 20.099], [1.296, 4.82, 19.408], [1.688, 0.471, 14.223], [4.937, 3.41, 19.283], [3.01, 8.094, 20.255], [0.22, 2.222, 22.153], [5.389, 5.67, 24.43], [9.196, 7.315, 21.686], [5.655, 2.266, 22.601], [4.374, 4.612, 20.782], [3.701, 9.262, 24.388], [7.042, 9.822, 20.886], [10.439, 5.779, 22.644], [7.728, 7.448, 23.214], [1.567, 3.379, 20.902], [8.634, 2.922, 16.735], [7.265, 9.226, 13.842], [6.773, 4.672, 25.404], [7.226, 5.551, 20.323], [0.493, 7.371, 23.684], [5.621, 9.713, 24.37], [8.867, 6.472, 19.786], [6.568, 8.119, 21.664], [7.535, 2.537, 23.47], [6.409, 5.849, 22.779], [3.924, 1.785, 18.605], [3.418, 9.813, 18.918], [2.113, 2.334, 23.305], [3.837, 7.278, 22.11], [2.865, 0.405, 23.133], [6.187, 7.741, 24.54], [4.847, 7.527, 19.607], [4.945, 0.127, 17.752], [3.953, 2.035, 21.4], [6.506, 0.126, 22.753], [4.747, 3.957, 23.407], [3.125, 0.65, 16.519], [3.634, 6.402, 24.932], [2.981, 3.933, 22.274], [8.608, 0.09, 17.998], [5.447, 6.377, 21.001], [8.67, 9.128, 23.831], [10.014, 0.662, 23.275], [10.073, 5.104, 20.711], [9.026, 2.258, 25.51], [5.942, 0.019, 19.5], [1.962, 5.496, 22.898], [4.581, 1.148, 23.956], [2.091, 2.423, 17.304], [2.882, 3.93, 18.436], [8.303, 0.786, 24.391], [9.814, 9.922, 14.974], [10.416, 9.131, 22.433], [8.427, 3.913, 24.605], [5.722, 4.602, 17.919], [1.144, 8.313, 21.076], [9.042, 10.011, 20.9], [2.584, 7.529, 23.688], [1.58, 9.46, 23.436], [10.082, 0.506, 19.458], [1.075, 8.917, 14.441], [6.718, 6.983, 12.309], [8.692, 4.71, 18.523], [7.883, 8.272, 19.231], [4.241, 3.865, 13.278], [2.117, 5.044, 13.99], [0.864, 7.815, 16.02], [4.962, 2.321, 12.219], [6.9, 6.161, 16.017], [6.031, 10.49, 13.694], [8.127, 3.654, 20.179], [8.732, 7.883, 16.637], [5.289, 9.474, 12.436], [7.922, 9.039, 17.69], [0.075, 6.48, 18.511], [1.303, 1.348, 18.803], [9.56, 1.048, 15.302], [4.457, 5.432, 15.706], [3.469, 4.383, 14.698], [6.19, 1.805, 17.479], [9.994, 1.812, 13.78], [0.886, 7.862, 17.751], [2.345, 6.141, 20.172], [3.464, 0.192, 14.856], [6.593, 1.317, 12.917], [5.216, 5.285, 10.567]]}, "structure_after_r2SCAN": {"cell_angstrom": [10.5, 10.5, 31.0], "elements": "Si O O Si Si Si Si O O Si Si O Si O O O O O O Si O O Si O O O O Si O Si O Si O O O O O O Si O O O Si O Si O Si Si O Si O Si Si O O Si O O O O O O O Si O Si O O O O O O O O O O Hf O O O O O O Hf Hf O Hf Hf Hf Hf O Hf O O Hf Hf Hf O O O O O O Hf Hf O O O O O O O Hf O O Hf O O O O O Hf O Hf O O O O O O O Hf O Hf O Hf Hf O O O Hf O Hf Hf O O O O O O Mg O V Mg O O V O O V O V O O V O V O O", "tags": "1110011111001010100011011001101010001010101110000111001010011011011101011112112112111111121112112111212211211121221112212111221212211211211122111111111111111111111111111", "positions_angstrom": [[7.319, 2.396, 16.636], [2.511, 6.266, 11.564], [2.971, 8.889, 12.121], [3.596, 3.694, 6.83], [5.059, 10.08, 8.65], [8.485, 6.681, 15.891], [1.858, 7.677, 11.923], [6.451, 9.243, 17.506], [5.457, 0.081, 15.428], [7.982, 8.035, 13.108], [6.963, 6.134, 8.417], [6.933, 4.547, 8.708], [10.239, 9.478, 11.254], [4.485, 0.013, 5.44], [8.638, 7.148, 14.334], [4.47, 0.942, 7.954], [0.419, 10.546, 12.285], [0.477, 1.61, 8.097], [4.698, 9.013, 7.502], [1.615, 8.083, 7.289], [2.961, 3.118, 15.797], [10.282, 5.851, 9.537], [4.222, 6.594, 6.783], [1.909, 2.383, 12.634], [8.971, 3.79, 10.333], [10.227, 4.294, 7.439], [6.672, 10.283, 8.816], [4.351, 9.142, 11.355], [0.429, 9.326, 18.754], [5.058, 1.201, 6.437], [0.622, 3.944, 17.833], [3.952, 9.093, 6.038], [9.912, 10.339, 9.91], [4.401, 7.62, 5.502], [2.312, 8.982, 6.08], [0.42, 6.954, 7.216], [1.08, 7.67, 13.348], [8.428, 6.353, 7.715], [4.786, 3.908, 9.894], [5.656, 6.439, 7.525], [0.803, 8.314, 10.855], [4.059, 3.789, 8.378], [1.02, 1.231, 13.229], [3.736, 3.34, 10.975], [7.572, 3.375, 9.631], [4.502, 2.638, 5.986], [7.608, 0.792, 7.918], [0.862, 3.185, 7.914], [8.03, 2.126, 8.789], [6.052, 6.719, 10.987], [7.974, 1.232, 15.669], [10.52, 4.42, 10.266], [9.959, 5.845, 7.956], [2.048, 3.235, 6.814], [8.996, 8.71, 12.012], [10.395, 0.1, 8.351], [7.067, 6.998, 9.761], [1.39, 3.783, 9.341], [3.802, 5.15, 6.182], [4.198, 10.01, 9.998], [2.568, 7.694, 18.51], [8.996, 0.065, 7.488], [4.231, 0.867, 13.56], [5.99, 4.974, 16.618], [0.916, 9.347, 8.09], [9.576, 4.361, 17.511], [6.128, 2.941, 10.356], [4.834, 7.716, 10.841], [6.688, 1.162, 6.602], [0.487, 4.476, 11.762], [2.917, 7.122, 7.698], [9.483, 5.466, 16.302], [3.596, 9.963, 21.815], [1.184, 0.571, 21.491], [9.609, 2.206, 20.824], [7.014, 0.064, 25.926], [2.393, 4.35, 12.238], [0.434, 1.512, 16.606], [8.944, 5.84, 24.286], [6.523, 2.806, 20.987], [3.3, 9.036, 15.147], [10.208, 3.8, 23.545], [6.521, 3.607, 15.866], [2.976, 0.877, 20.46], [1.408, 4.818, 19.772], [1.859, 0.402, 14.391], [5.078, 3.485, 19.615], [3.126, 8.119, 20.599], [0.371, 2.203, 22.536], [5.542, 5.64, 24.796], [9.355, 7.292, 22.067], [5.806, 2.245, 22.97], [4.488, 4.643, 21.127], [3.855, 9.231, 24.754], [7.214, 9.811, 21.264], [10.589, 5.748, 23.014], [7.881, 7.418, 23.58], [1.724, 3.355, 21.255], [8.734, 3.03, 17.131], [7.291, 9.302, 13.877], [6.926, 4.641, 25.77], [7.337, 5.582, 20.656], [0.646, 7.341, 24.05], [5.774, 9.682, 24.736], [8.99, 6.503, 20.155], [6.736, 8.108, 22.014], [7.688, 2.506, 23.836], [6.539, 5.841, 23.13], [4.085, 1.836, 18.982], [3.517, 9.881, 19.266], [2.266, 2.303, 23.671], [3.959, 7.298, 22.453], [3.018, 0.375, 23.498], [6.34, 7.711, 24.906], [4.965, 7.557, 19.966], [5.099, 0.158, 18.209], [4.093, 2.035, 21.79], [6.66, 0.096, 23.119], [4.9, 3.927, 23.773], [3.342, 0.758, 16.754], [3.788, 6.372, 25.298], [3.14, 3.911, 22.641], [8.718, 0.109, 18.369], [5.579, 6.403, 21.363], [8.823, 9.097, 24.197], [10.167, 0.632, 23.641], [10.175, 5.076, 21.074], [9.179, 2.227, 25.875], [6.09, 0.061, 19.909], [2.115, 5.466, 23.263], [4.735, 1.118, 24.322], [2.203, 2.477, 17.607], [2.99, 3.956, 18.764], [8.456, 0.756, 24.756], [10.005, 9.911, 15.176], [10.562, 9.107, 22.813], [8.581, 3.883, 24.971], [5.814, 4.64, 18.185], [1.257, 8.367, 21.385], [9.201, 9.988, 21.252], [2.738, 7.499, 24.054], [1.733, 9.43, 23.802], [10.231, 0.532, 19.823], [1.268, 8.89, 14.805], [6.913, 7.018, 12.344], [8.836, 4.81, 18.867], [8.008, 8.284, 19.541], [4.311, 3.866, 13.484], [2.225, 5.134, 14.174], [0.99, 7.778, 16.356], [4.926, 2.354, 12.36], [6.988, 6.2, 16.268], [6.089, 10.616, 13.71], [8.282, 3.685, 20.54], [8.802, 7.967, 16.886], [5.532, 9.808, 12.198], [8.026, 9.083, 18.011], [0.195, 6.536, 18.888], [1.431, 1.398, 19.103], [9.755, 1.048, 15.516], [4.572, 5.414, 15.922], [3.551, 4.414, 14.907], [6.33, 1.792, 17.742], [10.2, 1.836, 14.025], [1.011, 7.884, 18.095], [2.424, 6.157, 20.532], [3.684, 0.187, 15.136], [6.679, 1.539, 13.17], [5.307, 5.311, 10.61]]}, "run_times": ["melt and quench of 2 cells with the learned potential PET-MAD, 64 runs (169 atoms): 4,422 to 5,879 s each on 4 vCPUs (AMD EPYC).", "r²SCAN relaxation, 128 runs (169 atoms): 109 to 1,428 s each on 16 vCPUs (AMD EPYC, Intel Xeon).", "HSE06 single point, 4 runs (169 atoms): 686 to 1,022 s each on 16 vCPUs (AMD EPYC)."]}